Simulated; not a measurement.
{"formula": "FeRuSb4", "space_group": "P2/m", "property": "magnetic ground state among collinear orders", "method": {"name": "r²SCAN", "program": "dft", "known_error": "On metals of V to Ni other than oxides and halides in our tests, it told rightly whether a magnet has a net moment or is an antiferromagnet in 82 of 96, made strong magnets' net moments 14% too large on average, and gave moments to 13 of 22 that have no magnetic order. Its competing phases and elements may have used any of our builds. Put on one zero, their energies agreed within 0.13 meV per atom in nine of ten, but about one magnetic run in fifty ended in another state."}, "notes": ["The moments are spins alone, and a site's is that within a sphere whose radius is about 0.4 of its atom's shortest bond.", "The values with spin–orbit coupling rest on a further run, with no atom moved and the spins started along c. All the others leave it out.", "r²SCAN puts the magnetic metals Cr, Fe and Co too low in energy beside many of their compounds, so one that has been made can seem unstable, most of all where that element is among its competing phases.", "Plain r²SCAN's moments in the antiferromagnetic metals that we tested were about right where the measured ones are large, but 1 to 2 μB too high where those are about 2 μB or less. Plain r²SCAN also gives moments, small or large, to many metals that have no magnetic order."], "caution": "Some of these results are doubtful; see the notes after them.", "structure": {"cell": {"a": 5.898, "b": 3.237, "c": 6.633, "beta": 89.82}, "sites": [["Fe", "1a", 0, 0, 0], ["Ru", "1h", 0.5, 0.5, 0.5], ["Sb", "2m", 0.1817, 0, 0.6458], ["Sb", "2n", 0.3089, 0.5, 0.1392]], "relaxed_in": "r²SCAN", "starting_structure": "a calculated one from the Open Quantum Materials Database"}, "values": {"magnetic_order": "antiferromagnetic", "kind_of_order_is_decided_in_this_method": true, "net_moment_μB_per_formula_unit": 0.0, "site_moments_μB": {"Fe": [1.68, -1.68]}, "with_spin_orbit": {"sizes_of_spin_moments_μB": {"Fe": 1.68}}, "without_it_on_the_same_k_points": {"sizes_of_spin_moments_μB": {"Fe": 1.68}}, "list_of_orders": [{"order": "the ground state's order (spins opposed in all of the Fe–Fe pairs at 3.24 Å, none at 5.89 Å and all at 6.64 Å)", "energy_meV_per_magnetic_atom": -36}, {"order": "spins opposed in all of the Fe–Fe pairs at 3.24 Å, none at 5.89 Å and half at 6.64 Å", "energy_meV_per_magnetic_atom": -16.5}, {"order": "spins opposed in half of the Fe–Fe pairs at 3.24 Å, none at 5.89 Å and all at 6.64 Å", "energy_meV_per_magnetic_atom": -14.7}, {"order": "spins opposed in none of the Fe–Fe pairs at 3.24 Å, none at 5.89 Å and all at 6.64 Å", "energy_meV_per_magnetic_atom": -9.7}, {"order": "parallel spins", "energy_meV_per_magnetic_atom": 0}]}, "ground_state": {"method": "r²SCAN", "program": "dft", "energy_above_hull_meV_per_atom": 44}, "notes_on_the_results": {"notes": ["By their coarse meshes of k-points, the list's energies can be several meV off.", "Spins are opposed in all of the Fe–Fe pairs at 3.24 Å. The spins form alternating (011) layers, 2.9 Å apart.", "This is the lowest state found from 16 collinear starts. The list's distances and energies, per Fe, are from rougher runs with fewer k-points, on the structure relaxed from parallel spins. With the two compared states relaxed and with the full k-points, this state lies 41 meV per Fe below parallel spins. The list leaves out further states, from −6.8 up."]}}